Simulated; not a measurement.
{"title": "The residual resistivity of Ta (bcc) with Ge on sites of Ta, 6.0 for each 100 of all its sites", "composition, at.%": {"Ta": 94.0, "Ge": 6.0}, "the perfect crystal": "Ta (bcc), Im-3m (229)", "series": ["The residual resistivity of Ta (bcc) with Ge on sites of Ta", "The residual resistivity of Ta (bcc) with defects, about 6 for each 100 of all the crystal's sites", "The residual resistivity of metals with Ge on sites of the host, about 6 for each 100 of all the crystal's sites"], "method": "The Kubo–Greenwood formula, summed by our own script on the levels and velocities of plane-wave PAW DFT in VASP 6.6.1, in r²SCAN, PBEsol and LDA, all on structures that PBEsol relaxed at 400 eV on 2×2×2 k-points. Each method has one self-consistent run on each cell, on 8 other inequivalent k-points, at 400 eV, with a Gaussian smearing of 0.1 eV and the PBE PAW datasets Ge and Ta. The runs have no spin, and no moments were tried. A periodic cell conducts perfectly by itself, so each one's conductivity, as a mean over directions, was summed with an added scattering rate η of 0.1 to 0.5 eV (a Lorentzian's half width), and fitted to 1/(ρ + aη) + cη. The result is the cells' mean ρ, and the extrapolation is our own. The atoms are at rest, so it leaves out phonons, as well as grain boundaries, surfaces, spin–orbit coupling and localisation beyond the cell.", "structures found by": "Three supercells of different shapes each had 200 Ta sites. In each, 12 random Ta atoms were replaced by Ge. Each cell was shaken and relaxed on the learned potential PET-MAD, and PBEsol then relaxed its atoms and its cell. The disorder is frozen in, and wasn't annealed. We didn't calculate whether the crystal would hold so much, or would hold it in this form, so a real film may instead have other defects, clusters or a second phase.", "our tests": "We compared about 680 of our results with about 3 defects for each 100 sites, in PBEsol, with the dilute limit by another method and program, which they needn't match exactly. In hosts with ample carriers, about 530 defects with no spin gave a median of 0.99 times that limit, with four fifths between 0.78 and 1.22 times, and all between 0.3 and 2.5. Another 70 weak scatterers, whose limit is under 5 µΩ·cm, gave 0.8 to 2.3 times, and 34 that were run with spin 0.2 to 1.9. In semimetals and other hosts with few carriers, 46 gave 0.1 to 3.3 times. That leaves out the cases that we call unresolved and ten whose guests lay in another place, and no larger amount was compared. The functionals share these errors, so their spread is no bound on them.", "lab check": "This method narrowly passed its lab check on crystals. r²SCAN (or PBEsol, for three with moments) was off by a factor of 1.32 on average, where our limit for passing is 1.35, against the measured residual resistivities of 21 crystals with 2 to 26% of vacancies or solutes. It gave 0.6 to 1.3 times the measured value, but 3.5 times for one nitride whose perfect crystal is unstable. It put in the right order all ten pairs that differ only in amount, and whose measured values differ by over 20%. None had interstitials or exchanged atoms, and none was of NiAl, TiN, Ru, Mo, Rh or Ir.", "results": {"r²SCAN": {"the residual resistivity, in µΩ·cm": 35.4, "the same from each cell alone, µΩ·cm": [36.0, 32.8, 37.4], "the same from η of 0.2 to 0.6 eV, µΩ·cm": 36.0, "the same for the perfect crystal, which should give zero, µΩ·cm": 0.0, "states at the Fermi level, per eV and atom": 1.0, "the perfect crystal's states there": 1.2}, "PBEsol": {"the residual resistivity, in µΩ·cm": 34.2, "the same from each cell alone, µΩ·cm": [35.5, 31.5, 35.6], "the same from η of 0.2 to 0.6 eV, µΩ·cm": 34.9, "the same for the perfect crystal, which should give zero, µΩ·cm": 0.0, "states at the Fermi level, per eV and atom": 1.1, "the perfect crystal's states there": 1.3}, "LDA": {"the residual resistivity, in µΩ·cm": 33.5, "the same from each cell alone, µΩ·cm": [35.1, 30.9, 34.6], "the same from η of 0.2 to 0.6 eV, µΩ·cm": 34.2, "the same for the perfect crystal, which should give zero, µΩ·cm": 0.0, "states at the Fermi level, per eV and atom": 1.1, "the perfect crystal's states there": 1.3}}, "the methods' range, as % of their mean": 6, "the resistivity over the number of defects for each 100 of all the sites, µΩ·cm": {"r²SCAN": 5.9, "PBEsol": 5.7, "LDA": 5.6}, "each element's rough share of the states at the Fermi level within the atoms' spheres, in r²SCAN, %": {"Ta": 99, "Ge": 1}, "the relaxed cells, in PBEsol": {"density, g/cm³": 16.7, "the perfect crystal's density, g/cm³": 17.1, "swelling over the perfect crystal with as many sites, % by volume (unsure by 0.5 points or more)": -0.9, "the largest principal strain of any cell against the perfect crystal, at equal volumes, % (unsure by up to 2 points)": 0.5, "rms move of the atoms from their sites, Å": 0.06, "shortest and typical distance from an atom of the first element to the nearest of the second, Å": {"Ge–Ge": [3.08, 3.75], "Ge–Ta": [2.7, 2.77], "Ta–Ta": [2.72, 2.8]}}, "the first cell": {"vectors, Å": [[-3.272, -6.537, -13.06], [3.263, -13.051, 6.521], [-14.677, -1.633, 4.885]], "atoms, Å": [["Ge", -4.92, -17.98, -4.94], ["Ge", -8.15, -17.96, 1.66], ["Ge", -1.72, -14.79, -1.72], ["Ge", 0.13, -12.93, 0.12], ["Ge", -9.8, -9.98, -0.04], ["Ge", -9.83, -6.34, -0.02], ["Ge", -9.8, -13.06, 6.51], ["Ge", -1.67, -4.91, -1.85], ["Ge", -0.02, -9.78, 3.22], ["Ge", -4.93, -8.17, 4.9], ["Ge", -1.68, -4.9, 1.81], ["Ge", -11.35, -4.93, 4.88], ["Ta", -9.78, -19.6, -3.28], ["Ta", -8.17, -17.96, -4.93], ["Ta", -6.53, -16.33, -6.56], ["Ta", -6.55, -19.59, -3.26], ["Ta", -3.27, -16.32, -6.53], ["Ta", -1.62, -14.69, -8.16], ["Ta", -1.65, -17.96, -4.93], ["Ta", -14.68, -14.7, -4.92], ["Ta", -13.01, -13.07, -6.55], ["Ta", -14.7, -17.97, -1.64], ["Ta", -13.05, -16.34, -3.27], ["Ta", -11.41, -14.72, -4.91], ["Ta", -9.83, -13.05, -6.54], ["Ta", -8.16, -11.43, -8.16], ["Ta", -6.58, -9.76, -9.77], ["Ta", -4.92, -8.18, -11.43], ["Ta", -13.03, -19.61, -0.01], ["Ta", -11.42, -17.95, -1.65], ["Ta", -9.78, -16.32, -3.27], ["Ta", -8.16, -14.7, -4.93], ["Ta", -6.53, -13.06, -6.54], ["Ta", -4.9, -11.46, -8.19], ["Ta", -3.26, -9.78, -9.8], ["Ta", -8.17, -17.96, -1.65], ["Ta", -6.54, -16.33, -3.27], ["Ta", -4.91, -14.7, -4.93], ["Ta", -3.27, -13.08, -6.53], ["Ta", -1.64, -11.45, -8.18], ["Ta", -4.92, -17.96, -1.63], ["Ta", -3.32, -16.38, -3.31], ["Ta", -1.66, -14.71, -4.91], ["Ta", -0.02, -16.33, -3.28], ["Ta", -16.33, -9.84, -6.56], ["Ta", -14.69, -8.17, -8.18], ["Ta", -14.69, -11.44, -4.93], ["Ta", -13.03, -9.77, -6.52], ["Ta", -11.43, -8.17, -8.16], ["Ta", -14.68, -14.7, -1.62], ["Ta", -13.08, -13.07, -3.3], ["Ta", -11.43, -11.43, -4.89], ["Ta", -9.8, -9.8, -6.53], ["Ta", -8.17, -8.16, -8.16], ["Ta", -6.53, -6.55, -9.8], ["Ta", -13.05, -16.33, 0.01], ["Ta", -11.43, -14.69, -1.65], ["Ta", -9.79, -13.08, -3.3], ["Ta", -8.16, -11.44, -4.9], ["Ta", -6.53, -9.81, -6.53], ["Ta", -4.9, -8.18, -8.15], ["Ta", -3.29, -6.54, -9.8], ["Ta", -11.44, -17.96, 1.63], ["Ta", -9.8, -16.34, 0.0], ["Ta", -8.18, -14.69, -1.62], ["Ta", -6.51, -13.1, -3.3], ["Ta", -4.89, -11.41, -4.89], ["Ta", -3.27, -9.82, -6.55], ["Ta", -16.31, -9.8, -3.28], ["Ta", -6.53, -16.32, -0.03], ["Ta", -4.89, -14.7, -1.66], ["Ta", -3.27, -13.04, -3.26], ["Ta", -1.64, -11.44, -4.88], ["Ta", -3.29, -16.34, -0.01], ["Ta", -0.03, -13.07, -3.26], ["Ta", -0.02, -16.34, -0.01], ["Ta", -14.69, -8.18, -4.9], ["Ta", -13.06, -6.54, -6.52], ["Ta", -14.68, -11.43, -1.63], ["Ta", -13.05, -9.79, -3.28], ["Ta", -11.4, -8.15, -4.85], ["Ta", -9.8, -6.54, -6.55], ["Ta", -13.06, -13.07, 0.01], ["Ta", -11.46, -11.47, -1.67], ["Ta", -9.79, -9.8, -3.24], ["Ta", -8.17, -8.17, -4.87], ["Ta", -6.55, -6.52, -6.53], ["Ta", -4.92, -4.91, -8.18], ["Ta", -13.09, -16.32, 3.26], ["Ta", -11.45, -14.69, 1.64], ["Ta", -9.79, -13.05, -0.01], ["Ta", -8.12, -11.48, -1.68], ["Ta", -6.54, -9.8, -3.25], ["Ta", -4.92, -8.19, -4.91], ["Ta", -3.27, -6.54, -6.54], ["Ta", -9.83, -16.29, 3.25], ["Ta", -8.16, -14.67, 1.63], ["Ta", -6.52, -13.07, -0.01], ["Ta", -4.88, -11.43, -1.63], ["Ta", -3.27, -9.79, -3.26], ["Ta", -1.64, -8.17, -4.9], ["Ta", -6.51, -16.31, 3.24], ["Ta", -4.88, -14.68, 1.61], ["Ta", -3.27, -13.08, -0.04], ["Ta", -1.61, -11.41, -1.59], ["Ta", -14.66, -11.42, 1.64], ["Ta", -1.62, -14.65, 1.58], ["Ta", 1.63, -14.69, 1.62], ["Ta", -16.31, -6.53, -3.28], ["Ta", -14.67, -8.17, -1.62], ["Ta", -13.06, -6.53, -3.24], ["Ta", -13.02, -9.81, 0.0], ["Ta", -11.35, -8.15, -1.58], ["Ta", -9.77, -6.54, -3.23], ["Ta", -8.18, -4.91, -4.87], ["Ta", -13.07, -13.05, 3.26], ["Ta", -11.43, -11.44, 1.67], ["Ta", -8.2, -8.16, -1.55], ["Ta", -6.53, -6.53, -3.26], ["Ta", -4.9, -4.89, -4.92], ["Ta", -11.43, -14.68, 4.89], ["Ta", -9.79, -13.07, 3.26], ["Ta", -8.15, -11.45, 1.65], ["Ta", -6.53, -9.8, 0.0], ["Ta", -4.9, -8.16, -1.65], ["Ta", -3.31, -6.57, -3.31], ["Ta", -1.63, -4.9, -4.88], ["Ta", -9.79, -16.3, 6.51], ["Ta", -8.13, -14.69, 4.89], ["Ta", -6.51, -13.06, 3.25], ["Ta", -4.89, -11.4, 1.62], ["Ta", -3.24, -9.76, 0.01], ["Ta", -1.63, -8.14, -1.64], ["Ta", -4.89, -14.7, 4.87], ["Ta", -3.24, -13.03, 3.23], ["Ta", -1.65, -11.42, 1.58], ["Ta", 0.02, -9.76, 0.04], ["Ta", -1.62, -14.66, 4.85], ["Ta", 0.01, -13.01, 3.21], ["Ta", -12.96, -12.97, 6.56], ["Ta", -14.7, -4.89, -1.63], ["Ta", -14.62, -8.19, 1.58], ["Ta", -13.02, -6.51, -0.01], ["Ta", -11.46, -4.84, -1.69], ["Ta", -13.05, -9.76, 3.26], ["Ta", -11.36, -8.15, 1.56], ["Ta", -8.12, -4.88, -1.65], ["Ta", -6.52, -3.25, -3.29], ["Ta", -11.4, -11.39, 4.87], ["Ta", -9.77, -9.77, 3.25], ["Ta", -8.21, -8.16, 1.53], ["Ta", -6.48, -6.52, 0.0], ["Ta", -4.88, -4.89, -1.66], ["Ta", -3.31, -3.23, -3.34], ["Ta", -11.41, -14.69, 8.16], ["Ta", -8.15, -11.42, 4.87], ["Ta", -6.53, -9.79, 3.22], ["Ta", -4.9, -8.15, 1.61], ["Ta", -3.2, -6.45, -0.02], ["Ta", -8.13, -14.7, 8.15], ["Ta", -6.5, -13.03, 6.5], ["Ta", -4.89, -11.42, 4.87], ["Ta", -3.28, -9.77, 3.25], ["Ta", -1.65, -8.13, 1.63], ["Ta", -0.08, -6.42, -0.01], ["Ta", -3.26, -13.06, 6.5], ["Ta", -1.63, -11.42, 4.87], ["Ta", 0.01, -13.08, 6.5], ["Ta", 1.63, -11.41, 4.87], ["Ta", -14.64, -4.87, 1.62], ["Ta", -13.04, -6.52, 3.24], ["Ta", -11.44, -4.86, 1.67], ["Ta", -9.79, -3.3, -0.01], ["Ta", -13.04, -9.76, 6.5], ["Ta", -11.43, -8.13, 4.84], ["Ta", -9.74, -6.53, 3.22], ["Ta", -8.13, -4.87, 1.62], ["Ta", -6.47, -3.26, -0.02], ["Ta", -11.36, -11.38, 8.18], ["Ta", -9.77, -9.76, 6.51], ["Ta", -8.14, -8.16, 4.84], ["Ta", -6.53, -6.51, 3.24], ["Ta", -4.87, -4.91, 1.64], ["Ta", -3.23, -3.32, -0.02], ["Ta", -1.65, -1.64, -1.67], ["Ta", -9.78, -13.07, 9.79], ["Ta", -8.14, -11.44, 8.15], ["Ta", -6.54, -9.81, 6.51], ["Ta", -3.3, -6.57, 3.29], ["Ta", -0.16, -3.31, -0.01], ["Ta", -1.61, -8.16, 4.89], ["Ta", 0.02, -6.56, 3.27], ["Ta", -13.06, -3.27, 3.3], ["Ta", -13.05, -6.54, 6.51], ["Ta", -9.76, -3.26, 3.26], ["Ta", -8.14, -1.64, 1.6], ["Ta", -8.15, -4.89, 4.87], ["Ta", -6.51, -3.25, 3.26], ["Ta", -4.89, -1.63, 1.62], ["Ta", -0.01, -0.05, 0.0]]}, "run_times": ["relaxations with the learned potential PET-MAD, and not DFT, 4 runs (200 atoms): 30 to 104 s each on 4 vCPUs (AMD EPYC).", "PBEsol relaxation, in VASP, 5 runs (200 atoms): 259 to 5,619 s each on 32 vCPUs (AMD EPYC, Intel Xeon).", "r²SCAN single point with optical matrix elements, in VASP, 6 runs (200 atoms): 3,216 to 12,474 s each on 32 vCPUs (AMD EPYC, Intel Xeon).", "PBEsol single point with optical matrix elements, in VASP, 6 runs (200 atoms): 925 to 3,439 s each on 32 vCPUs (AMD EPYC, Intel Xeon).", "LDA single point with optical matrix elements, in VASP, 6 runs (200 atoms): 1,363 to 4,126 s each on 32 vCPUs (AMD EPYC, Intel Xeon)."]}